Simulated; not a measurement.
{"formula": "Cu2FeAsO6", "space_group": "P1", "property": "electric field gradients and quadrupole couplings", "method": {"name": "r²SCAN+U (U = 3 eV on Cu and 2.5 eV on Fe)", "program": "dft", "known_error": "In our tests on 74 crystals, none a known magnet or with a U, 83 quadrupole couplings lay typically 10% from the measured ones, but small ones can be far off, and in four salts with nearly degenerate d orbitals Fe's Mössbauer splittings were mostly 1.6 to 3 times too large."}, "notes": ["The gradients are for atoms at rest. Vzz is the tensor's principal value of largest size. A coupling is the size of eQVzz/h, for the isotope's tabulated quadrupole moment Q (Stone, IAEA, INDC(NDS)-0833, 2021). A site's number counts its element's sites in the structure's order.", "The gradients are those of the magnetic state, whose order, uneven filling of the orbitals or slight distortion can give a site a gradient or an asymmetry that the structure's symmetry forbids. Where it makes a site's atoms differ, the largest is given. An NQR line leaves out the hyperfine field of that order, which would split it.", "The remaining notes are on the crystal's structure and ground state.", "In our tests on ten oxides and oxychlorides of divalent Cu, the gap in r²SCAN with a U missed measured ones by 0.4 eV on average, and was from 1.0 too narrow to 0.4 too wide.", "r²SCAN+U can choose the wrong magnetic order, or give one to a crystal that really has none.", "Where Cu is beyond divalent, the gap and the moments can be false: r²SCAN with a U gave both to LaCuO₃, whose films are paramagnetic metals (Wang et al., arXiv:2504.07369, 2025).", "With a U, an order of the d orbitals can distort a crystal far more than it really does."], "caution": "Some of these results are doubtful; see the notes after them.", "values": {"sites": {"Cu1": {"Vzz_1e21_V_per_m2": 21.6, "asymmetry": 0.49, "Vzz_axis": "towards a neighbouring O", "isotope": "63Cu", "quadrupole_coupling_size_MHz": 115, "highest_NQR_line_MHz": 59.8}, "Cu2": {"Vzz_1e21_V_per_m2": -21.2, "asymmetry": 0.63, "Vzz_axis": "at 82° to its shortest bond (to O)", "isotope": "63Cu", "quadrupole_coupling_size_MHz": 113, "highest_NQR_line_MHz": 59.9}, "Fe": {"Vzz_1e21_V_per_m2": -2.52, "asymmetry": 0.74}, "As": {"Vzz_1e21_V_per_m2": 1.48, "asymmetry": 0.75, "isotope": "75As", "quadrupole_coupling_size_MHz": 11.1, "highest_NQR_line_MHz": 6.04}, "O1": {"Vzz_1e21_V_per_m2": 10.7, "asymmetry": 0.49, "isotope": "17O", "quadrupole_coupling_size_MHz": 6.6, "highest_NQR_line_MHz": 1.9}, "O2": {"Vzz_1e21_V_per_m2": 7.65, "asymmetry": 0.8, "isotope": "17O", "quadrupole_coupling_size_MHz": 4.73, "highest_NQR_line_MHz": 1.29}, "O3": {"Vzz_1e21_V_per_m2": 10.7, "asymmetry": 0.66, "isotope": "17O", "quadrupole_coupling_size_MHz": 6.61, "highest_NQR_line_MHz": 1.85}, "O4": {"Vzz_1e21_V_per_m2": -9.19, "asymmetry": 0.79, "isotope": "17O", "quadrupole_coupling_size_MHz": 5.69, "highest_NQR_line_MHz": 1.56}, "O5": {"Vzz_1e21_V_per_m2": 11.3, "asymmetry": 0.76, "isotope": "17O", "quadrupole_coupling_size_MHz": 7.02, "highest_NQR_line_MHz": 1.93}, "O6": {"Vzz_1e21_V_per_m2": 8.23, "asymmetry": 0.51, "isotope": "17O", "quadrupole_coupling_size_MHz": 5.09, "highest_NQR_line_MHz": 1.46}}}, "structure": {"cell": {"a": 4.965, "b": 5.066, "c": 5.272, "alpha": 63.8, "beta": 62.14, "gamma": 60.75}, "sites": [["Cu", "1a", 0, 0, 0], ["Cu", "1a", 0.4887, 0.5007, 0.5212], ["Fe", "1a", 0.2089, 0.2153, 0.3726], ["As", "1a", 0.6966, 0.7047, 0.8996], ["O", "1a", 0.0554, 0.8105, 0.6878], ["O", "1a", 0.3335, 0.587, 0.1927], ["O", "1a", 0.4192, 0.0472, 0.715], ["O", "1a", 0.5971, 0.9346, 0.1558], ["O", "1a", 0.7927, 0.4565, 0.6856], ["O", "1a", 0.9066, 0.3465, 0.1673]], "relaxed_in": "r²SCAN+U (U = 3 eV on Cu and 2.5 eV on Fe)", "starting_structure": "a calculated one from the Alexandria database"}, "ground_state": {"method": "r²SCAN+U", "program": "dft", "energy_above_hull_meV_per_atom": 101, "magnetic_order": "antiferromagnetic"}, "notes_on_the_results": {"notes": ["By Löwdin's projections, Cu1's d orbitals hold 9.26 electrons, and dxy + dx²−y² − (dxz + dyz)/2 − dz² is +0.64, with z along the axis of Vzz; Cu2's d orbitals hold 9.28 electrons, and dxy + dx²−y² − (dxz + dyz)/2 − dz² is −0.63, with z along the axis of Vzz. These counts move charge from anions to cations, so they compare only between sites with like neighbours, and to about 0.03 electron. A positive imbalance makes Vzz more positive, but uneven p orbitals, which aren't counted, often outweigh it.", "Where the asymmetry is near 1, Vzz's sign and axis say little.", "The remaining notes are on the crystal's structure and ground state.", "The crystal's relaxation began in space group R3 with 10 atoms in the primitive cell, and didn't keep that symmetry.", "The electrons with a U may settle in several states, and this is the lowest that a search found in this cell."]}, "run_times": {"this_property": ["r²SCAN+U single point with electric field gradients (20 atoms, 200 k-points, spin-polarised): 2.0 min on 16 vCPUs (AMD EPYC).", "r²SCAN+U single point (20 atoms, 200 k-points, spin-polarised): 2.2 min on 16 vCPUs (AMD EPYC).", "Together these used 67 vCPU-minutes."]}}